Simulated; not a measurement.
{"formula": "LiCaUF8", "space_group": "I-4", "property": "surface energy and band edges", "of": {"face": "(1 1 0)", "terminations": ["F, with Ca at 0.18 Å beneath it as cut", "F, with F at 0.98 Å and F at 1.23 Å beneath it as cut"]}, "method": {"name": "r²SCAN+U (U = 1 eV on uranium) on a slab, with HSE06 for the band edges that are marked so", "program": "dft", "known_error": "Magnets with a gap are untested, and on ten faces of other crystals ionisation energies were on average 0.8 eV too low in r²SCAN and 0.4 eV off in HSE06, and up to 1.7 and 1.1 too low. No slab in those tests had a U."}, "notes": ["The slab was started in the crystal's magnetic order, and no other was tried at the face.", "The band edges are the crystal's own, and leave out the face's states in the gap, which either side may hold.", "The moments are sizes, for each element's outermost atoms, however deep those lie. Each is within a sphere whose radius is about 0.4 of its atom's shortest bond, so a change in that bond at the face changes the value by that alone.", "The cut breaks 7.5 Ca–F (2.29 to 2.42 Å), 2.5 Li–F (1.90 Å) and 2.5 U–F (2.22 Å) bonds per nm², for the two new faces together.", "The slab's two sides differ, so its energy and stress are their means, and any pair of numbers is in the order of the terminations.", "The slab is bare and stoichiometric. A learned potential (PET-OMat) chose its cut and starting positions, from which r²SCAN+U relaxed it, with its middle held. A reconstruction may have been missed.", "The remaining notes are on the crystal's structure and ground state.", "The ground state's moments on uranium are the spins alone, without the orbital moments that spin–orbit coupling brings. The real moments on uranium, and their order, may be quite different, or they may vanish.", "In our tests on UO₂, CeO₂ and CeF₃, the gap in r²SCAN+U was about 1 to 3 eV too narrow (against the measured gaps in Chen and Kaltsoyannis, J. Phys. Chem. C 126, 11426, 2022; Lukens et al., Chemical Science, 2023; and Itoh et al., Journal of Luminescence, 2009).", "With spin–orbit coupling a gap in r²SCAN+U is usually too narrow, so it needn't be nearer the real one than the gap without.", "r²SCAN+U can choose the wrong magnetic order, or give one to a crystal that really has none."], "caution": "Some of these results are doubtful; see the notes after them.", "values": {"mean_surface_energy_J_per_m2": 0.38, "ionisation_energy_eV": [7.83, 8.68], "electron_affinity_eV": [6.06, 6.9], "ionisation_energy_hse06_eV": [8.93, 9.81], "electron_affinity_hse06_eV": [5.45, 6.33], "filled_surface_states_above_valence_top_eV": 0.61, "mean_tensile_surface_stress_averaged_over_directions_N_per_m": -0.6, "outer_atoms_move_out_from_slab_middle_A": [{"F": -0.21}, {"F": 0.52}], "moment_within_spheres_of_topmost_atoms_μB": [{"U": 0.86}, {"U": 0.84}], "their_moment_within_spheres_in_the_crystal_μB": [{"U": 0.87}, {"U": 0.87}]}, "structure": {"cell": {"a": 5.246, "c": 10.842}, "sites": [["Li", "2a", 0, 0, 0], ["Ca", "2c", 0, 0.5, 0.25], ["U", "2b", 0, 0, 0.5], ["F", "8g", 0.1654, 0.2027, 0.6556], ["F", "8g", 0.1743, 0.722, 0.0738]], "relaxed_in": "r²SCAN+U (U = 1 eV on uranium)", "starting_structure": "a calculated one from the Materials Project", "slab": {"atoms": 55, "thickness_A": 18.5, "surface_cell": {"a": 6.57, "b": 6.57, "gamma": 111.2}}}, "ground_state": {"method": "r²SCAN+U", "program": "dft", "energy_above_hull_meV_per_atom": 56, "magnetic_order": "ferromagnetic", "kind_of_order_is_decided_in_this_method": false}, "notes_on_the_results": {"notes": ["Relaxing forms new Li–F bonds of 2.01 Å in place of severed ones.", "It moves F atoms by up to 1.6 Å, so the values are of a face that has rearranged, and may no longer end as it was cut.", "In HSE06 the crystal and the slab may have their open shells in different states, so its band edges are less sure.", "The surface stress isn't converged with thickness: a thinner slab gives -0.3 N/m.", "In the slab's middle, the orbitals that have a U started from the crystal's own filling. Near its faces they went on from a thinner slab's, which had started from that too. The free atoms were slightly shaken. Some or all of the outer uranium ions ended in another filling than the crystal's. The outer ions' other fillings weren't searched, and one may lie lower.", "The values leave out spin–orbit coupling, which takes the crystal's gap from 1.77 to 1.57 eV, and can move both band edges.", "The remaining notes are on the crystal's structure and ground state.", "The magnetic order is undecided, since the lowest states are too close to rank with confidence."]}, "run_times": {"this_property": ["The learned potential PET-OMat, first guess at the structure, which DFT may not use (11 atoms): 12 s on 4 vCPUs (AMD EPYC).", "The learned potential PET-OMat, screening and relaxations of candidate slabs, 3 runs (at most 96 atoms): from 98 s (1 face) to 5.2 min (12 faces) on 16 vCPUs (Intel Xeon), summing to 8.8 min.", "r²SCAN+U single point, 3 runs (spin-polarised, cell with vacuum): from 13 min (55 atoms, 16 k-points) to 22 min (66 atoms, 12 k-points) on 32 vCPUs, summing to 49 min.", "r²SCAN+U single point, 3 runs (11 atoms, spin-polarised): from 41 s (112 k-points) to 54 s (96 k-points) on 4 vCPUs (AMD EPYC), summing to 2.4 min.", "r²SCAN+U single point, 17 runs (spin-polarised, cell with vacuum): from 23 s (33 atoms, 6 k-points) to 7.9 min (66 atoms, 12 k-points) on 16 vCPUs (AMD EPYC), summing to 45 min.", "r²SCAN+U relaxation in a fixed cell, 13 runs (spin-polarised): from 96 s (11 atoms, 96 k-points, 6 steps) to 42 min (66 atoms, 9 k-points, cell with vacuum, 13 steps) on 16 vCPUs (AMD EPYC), summing to 3.9 h.", "r²SCAN+U single point with band energies, 5 runs (spin-polarised, cell with vacuum): from 7.9 min (55 atoms, 16 k-points, bands at 29 k-points) to 11 min (66 atoms, 12 k-points, bands at 20 k-points) on 16 vCPUs (AMD EPYC), summing to 47 min.", "r²SCAN+U single point with band energies (11 atoms, 4×4×4 k-mesh, bands at 1 k-point, spin-polarised): 19 s on 4 vCPUs (AMD EPYC).", "HSE06 single point, 7 runs (spin-polarised): from 44 s (11 atoms, 4×4×4 k-mesh) to 42 min (44 atoms, 4 k-points, cell with vacuum) on 16 vCPUs, summing to 2.1 h.", "PBEsol+U single point, 2 runs (11 atoms, 16 k-points, spin-polarised): 4 to 5 s each on 4 vCPUs (Intel Xeon).", "PBEsol+U search for the lowest filling of the orbitals (11 atoms, 16 k-points, spin-polarised, light settings): 12 s on 4 vCPUs (Intel Xeon).", "r²SCAN+U single point, with its SCF unconverged (66 atoms, 12 k-points, spin-polarised, cell with vacuum): 15 min on 16 vCPUs (AMD EPYC).", "Together these used 154 vCPU-hours.", "These runs were for 5 cuts of its faces together."]}}